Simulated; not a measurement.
{"formula": "KVCl4", "space_group": "I-4", "property": "band gap", "method": {"name": "HSE06, without phonons or spin–orbit coupling", "program": "dft", "known_error": "In our tests on 44 magnetic insulators of 3d metals, HSE06 missed the measured gap, mostly an edge of absorption, by 0.7 eV on average, and was usually too wide."}, "notes": ["The least direct gap is taken within one spin.", "HSE06's band edges were sought on its k-mesh, at points where the ground state's bands lie at or near their edges, and where its own levels pointed to a narrower gap. So a place that symmetry doesn't fix is usually taken from those bands, and is only rough.", "Excitations within a partly filled d shell can absorb light far below this gap.", "Coordinates of k are in the reciprocal axes of the conventional cell.", "The remaining notes are on the crystal's structure and ground state.", "r²SCAN+U+rVV10 can choose the wrong magnetic order, or give one to a crystal that really has none."], "caution": "The crystal's structure or ground state is in some doubt; see the notes after the results.", "structure": {"cell": {"a": 7.886, "c": 5.351}, "sites": [["K", "2a", 0, 0, 0], ["V", "2c", 0, 0.5, 0.25], ["Cl", "8g", 0.1222, 0.3006, 0.4845]], "relaxed_in": "r²SCAN+U+rVV10 (U = 1 eV on V)", "starting_structure": "a calculated one from the Alexandria database"}, "values": {"band_gap_eV": 3.43, "gap_type": "indirect", "valence_top_at": "near k = (0, 0, 0.27)", "conduction_bottom_at": "zone-boundary point k = (0.5, 0.5, 0)", "least_direct_gap_eV": 3.54, "least_direct_gap_at": "zone-boundary point k = (0.5, 0.5, 0.5)", "sizes_of_the_largest_moments_within_atomic_spheres_μB": {"V": 1.66}}, "ground_state": {"method": "r²SCAN+U+rVV10", "program": "dft", "energy_above_hull_meV_per_atom": 100, "band_gap_eV": 2.17, "magnetic_order": "ferromagnetic", "kind_of_order_is_decided_in_this_method": false}, "notes_on_the_results": {"notes": ["Both edges belong to the majority spin.", "The remaining notes are on the crystal's structure and ground state.", "The magnetic order is undecided, since the lowest states are too close to rank with confidence.", "The gap depends on the order: in r²SCAN+U+rVV10 and on the same k-points, another state, with opposed spins and no net moment, has a gap that is 0.10 eV wider."]}, "run_times": {"this_property": ["HSE06 single point with band energies (6 atoms, 45 k-points, bands at 4 k-points, spin-polarised): 2.1 min on 16 vCPUs (AMD EPYC)."]}}